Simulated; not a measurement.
{"formula": "ZnSnP14", "space_group": "Pnma", "property": "Seebeck coefficient against doping and temperature", "of": {"carriers": "holes"}, "method": {"name": "Boltzmann equation at a constant relaxation time, on HSE06's bands without spin–orbit coupling, as our own script fitted them to its levels and r²SCAN's", "program": "The DFT code and BoltzTraP2 26.3.1", "known_error": "In our only tests with gaps over 1 eV in r²SCAN, on three oxides and TiCoSb, whose gaps reach 2.2 eV, it fell short of all 14 measured coefficients, typically by a third. Those tests were with spin–orbit coupling. Our checks add no k-points between the lines that a note describes, so a value can occasionally be off by several times what they show, above all where many bands cross near an edge, as in a supercell."}, "notes": ["Each mass is that of one parabolic band with as many holes and the same conductivity or Seebeck coefficient.", "The values without an axis are for grains of all orientations side by side.", "While one sign of carrier conducts, the coefficient depends on how the relaxation time changes with energy, and not on its length. The second set of values has scattering in proportion to the density of states, which in doped crystals missed measurements by more, nearly always falling short, and sometimes had the wrong sign.", "The highest power factor is sought among the dopings of 10¹⁷ to 10²¹ per cm³ that give the coefficient the carriers' own sign, and leave the Fermi level within 0.5 eV of the gap.", "Doping only moves the Fermi level in the static crystal's bands, which is crude at 10²¹ per cm³. Phonon drag and polarons are left out, and whether the crystal can be so doped or so heated isn't calculated.", "The remaining notes are on the crystal's structure and ground state.", "The gap in r²SCAN is typically 20 to 30% too narrow, by our tests."], "caution": "Some of these results are doubtful; see the notes after them.", "values": {"net_doping_per_cm3": [1e+18, 1e+19, 1e+20, 1e+21], "seebeck_coefficient_microvolt_per_K": {"300 K": [612, 414, 225, 68], "600 K": [696, 498, 302, 116], "900 K": [735, 536, 338, 144]}, "seebeck_coefficient_with_scattering_by_density_of_states_microvolt_per_K": {"300 K": [510, 314, 140, 43], "600 K": [639, 441, 250, 103], "900 K": [708, 510, 315, 145]}, "seebeck_coefficient_by_axis_microvolt_per_K": {"a": {"300 K": [612, 415, 224, 50], "600 K": [678, 480, 282, 82], "900 K": [711, 512, 314, 116]}, "b": {"300 K": [640, 442, 252, 90], "600 K": [724, 526, 328, 138], "900 K": [756, 557, 359, 160]}, "c": {"300 K": [586, 389, 199, 42], "600 K": [670, 472, 276, 96], "900 K": [714, 516, 318, 129]}}, "conductivity_over_relaxation_time_1e18_per_ohm_m_s": {"300 K": [0.02, 0.2, 1.8, 12], "600 K": [0.013, 0.13, 1.3, 9.9], "900 K": [0.01, 0.1, 1.0, 8.6]}, "conductivity_over_relaxation_time_by_axis_1e18_per_ohm_m_s": {"a": {"300 K": [0.014, 0.14, 1.3, 7.8], "600 K": [0.0085, 0.085, 0.81, 5.7], "900 K": [0.006, 0.06, 0.58, 4.4]}, "b": {"300 K": [0.021, 0.21, 2.1, 18], "600 K": [0.018, 0.18, 1.8, 16], "900 K": [0.016, 0.16, 1.6, 15]}, "c": {"300 K": [0.024, 0.24, 2.1, 9.8], "600 K": [0.013, 0.13, 1.2, 8.1], "900 K": [0.0092, 0.091, 0.89, 6.8]}}, "undoped_seebeck_coefficient_microvolt_per_K": {"900 K": -468}, "undoped_seebeck_coefficient_with_scattering_by_density_of_states_microvolt_per_K": {"900 K": -499}, "undoped_seebeck_coefficient_by_axis_microvolt_per_K": {"a": {"900 K": null}, "b": {"900 K": -611}, "c": {"900 K": -306}}, "undoped_conductivity_over_relaxation_time_1e18_per_ohm_m_s": {"900 K": 0.00013}, "undoped_conductivity_over_relaxation_time_by_axis_1e18_per_ohm_m_s": {"a": {"900 K": 4.8e-05}, "b": {"900 K": 0.00024}, "c": {"900 K": 9.3e-05}}, "undoped_carriers_of_each_sign_per_cm3": {"900 K": 3800000000000000.0}, "fermi_level_below_the_valence_band_top_eV": {"300 K": [-0.11, -0.05, 0.01, 0.11], "600 K": [-0.3, -0.18, -0.06, 0.09], "900 K": [-0.5, -0.33, -0.14, 0.06]}, "conductivity_mass_in_electron_masses": {"300 K": [1.4, 1.4, 1.5, 2.4], "600 K": [2.1, 2.2, 2.2, 2.9], "900 K": [2.7, 2.7, 2.8, 3.3]}, "seebeck_mass_in_electron_masses": {"300 K": [2.5, 2.5, 2.6, 2.3], "600 K": [2.4, 2.4, 2.4, 2.2], "900 K": [2.2, 2.2, 2.1, 1.9]}, "highest_power_factor_over_relaxation_time_1e10_W_per_m_K2_s": {"300 K": 10, "600 K": 16, "900 K": 19}, "doping_at_that_power_factor_per_cm3": {"300 K": 2e+20, "600 K": 4e+20, "900 K": 6e+20}, "seebeck_coefficient_at_that_power_factor_microvolt_per_K": {"300 K": 167, "600 K": 181, "900 K": 186}, "gap_of_these_bands_eV": 1.88}, "structure": {"cell": {"a": 12.928, "b": 9.809, "c": 10.717}, "sites": [["Zn", "4c", 0.1728, 0.25, -0.0061], ["Sn", "4c", 0.3252, 0.25, 0.5936], ["P", "4c", 0.0262, 0.25, 0.8453], ["P", "4c", 0.0951, 0.25, 0.3946], ["P", "4c", 0.3168, 0.25, 0.8468], ["P", "4c", 0.4516, 0.25, 0.2228], ["P", "8d", 0.0239, 0.5776, 0.8521], ["P", "8d", 0.0573, 0.0825, 0.7135], ["P", "8d", 0.0874, 0.5773, 0.4101], ["P", "8d", 0.1434, 0.0523, 0.1242], ["P", "8d", 0.1869, 0.0785, 0.3204]], "relaxed_in": "r²SCAN", "starting_structure": "a calculated one from the Materials Project"}, "ground_state": {"method": "r²SCAN", "program": "dft", "energy_above_hull_meV_per_atom": 0, "magnetic_order": "none"}, "notes_on_the_results": {"notes": ["The bands are r²SCAN's, corrected by a fit to HSE06's own levels at 33 k-points. Near the edges the fit misses a point that is left out of it by about 3 meV, on average.", "The bands have a gap of 1.88 eV, against a gap of 1.43 eV in r²SCAN.", "These bands leave out spin–orbit coupling, which in so large a cell could need more than the 108 GiB of memory that we gave a run. It would change the coefficient wherever it splits or moves a band's edge. In the DFT code's r²SCAN, the bands have a gap of 1.43 eV with it, and a gap of 1.43 eV without.", "The sums count the calculated bands' states within 1.2 eV of the band edges, with BoltzTraP2's limit on the Fermi function's argument (fd._FD_XMAX) set to 60. For the second set, our script finds the mean squared velocity at each energy in bins of 0.005 meV, on up to eight randomly shifted k-meshes.", "BoltzTraP2 interpolated the bands from 308 k-points that symmetry leaves distinct, and misses further points near the edges by about 7 meV. The crystal's lattice planes lie up to 12.9 Å apart, so each k-point near a band edge was put on a line of 12 across the zone, at right angles to those planes. As a check, the sums were repeated with lines of half as many, and with a Fourier series that is smoother from one line to the next, each time with other random shifts. That changes the given tables of Seebeck coefficients and conductivities by 3% or less, with a coefficient's size taken as at least 86 μV/K and at most 500. Any that it changes by over 5%, or doesn't give, is null, as is an axis's coefficient wherever its conductivity is. So is any mass or power factor that rests on one, or itself changes by over 10%, or whose best doping isn't settled.", "The undoped values hang on the gap, and the coefficient above all on the assumption that electrons and holes have the same relaxation time. At 900 K they hold only for a perfect crystal, since a real one's defects can outnumber so few carriers. At 300 and 600 K so few carriers cross the gap that they aren't given."]}, "run_times": {"this_property": ["r²SCAN single point with band energies, 8 runs (64 atoms, 8 k-points): from 11 s (bands at 12 k-points) to 80 s (bands at 53 k-points) on 16 vCPUs, summing to 5.6 min.", "Gaussian-process model of a hybrid's correction to the bands, 3 runs: 1 to 3 s each on 4 vCPUs (AMD EPYC), summing to 6 s.", "HSE06 single point with band energies, 5 runs (64 atoms, 4 k-points, bands at 6 k-points, light settings): 36 to 84 s each on 32 vCPUs, summing to 4.5 min.", "r²SCAN single point with band energies, 2 runs (64 atoms, 8 k-points): 65 s (bands at 44 k-points) and 2.4 min (bands at 43 k-points) on 16 vCPUs (Intel Xeon).", "BoltzTraP2, band interpolation and Boltzmann transport, 3 runs (64 atoms, 34 bands): from 10 s (284 irreducible k-points) to 12 s (308 irreducible k-points) on 4 vCPUs (AMD EPYC), summing to 32 s.", "Together these used 4.9 vCPU-hours."]}}